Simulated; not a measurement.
{"formula": "Nb4Pd3Se12", "space_group": "C2/m", "property": "plasma frequency and Fermi velocity", "method": {"name": "r²SCAN+rVV10", "program": "The DFT code and BoltzTraP2 26.3.1", "known_error": "In our tests on 28 metals, its plasma frequencies missed the measured ones by 13% in the median and were mostly too high, most of all in the magnets Fe and FeSn, at 1.7 and 2.6 times the measured."}, "notes": ["BoltzTraP2 interpolated the bands from 1202 irreducible k-points. The sums over the Fermi surface are at 300 K, without spin–orbit coupling. The plasma frequency is Drude's, unscreened. All electrons are taken to have one mean free path λ, which isn't calculated. Correlations that make electrons heavier are left out."], "structure": {"cell": {"a": 13.26, "b": 3.513, "c": 19.72, "beta": 113.83}, "sites": [["Pd", "2a", 0, 0, 0], ["Pd", "4i", 0.2503, 0, 0.287], ["Nb", "4i", 0.2431, 0, 0.5885], ["Nb", "4i", 0.3617, 0, 0.8488], ["Se", "4i", 0.021, 0, 0.8829], ["Se", "4i", 0.1335, 0, 0.4404], ["Se", "4i", 0.1602, 0, 0.7607], ["Se", "4i", 0.1986, 0, 0.0767], ["Se", "4i", 0.4004, 0, 0.4165], ["Se", "4i", 0.395, 0, 0.7222]], "relaxed_in": "r²SCAN+rVV10", "starting_structure": "a calculated one from the Open Quantum Materials Database"}, "values": {"plasma_frequency_eV": 1.85, "rms_fermi_velocity_1e5_m_per_s": 2.92, "resistivity_times_mean_free_path_1e-16_ohm_m2": 45.1, "lowest_plasma_frequency_eV": 0.55, "highest_plasma_frequency_eV": 2.73, "resistivity_times_mean_free_path_along_best_axis_1e-16_ohm_m2": 22.3, "resistivity_times_mean_free_path_along_worst_axis_1e-16_ohm_m2": 450}, "ground_state": {"method": "r²SCAN+rVV10", "program": "dft", "energy_above_hull_meV_per_atom": 38, "magnetic_order": "none"}, "notes_on_the_results": {"notes": ["The plasma frequency is 2.73 eV along b, 1.58 along a and 0.55 normal to the ab plane, with a root mean square of 1.85. On their own k-mesh, these sums have 0.34 states per eV and atom at the Fermi level.", "The resistivity times λ is 22.3 × 10⁻¹⁶ Ω m² along b, 51.4 along a and 450 normal to the ab plane, with a harmonic mean of 45.1."]}, "run_times": {"this_property": ["r²SCAN+rVV10 single point with band energies, 8 runs (19 atoms, 144 k-points): from 32 s (bands at 157 k-points) to 2.0 min (bands at 320 k-points) on 16 vCPUs, summing to 9.3 min.", "BoltzTraP2, band interpolation and Boltzmann transport, 4 runs (19 atoms, 6 bands): from 3 s (62 irreducible k-points) to 7 s (1,202 irreducible k-points) on 4 vCPUs (Intel Xeon), summing to 17 s.", "Together these used 2.5 vCPU-hours."]}}